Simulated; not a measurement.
{"fragment": "Mo(C6H6)2", "formula": "MoC12H12", "covered_by": "CO*, 11 in the cell, or 6.6 a nm²", "abbreviations": {"C6H6": "benzene, C6H6"}, "face": "Mo(321)", "about": "Part of a network of reactions for the thermal atomic layer deposition of Mo on itself. The slab was cut from the crystal at rev-vdW-DF2's lattice (a = 3.149 Å), and is 8.2 Å thick, with its lowest 45% of atoms held. It has narrow (110) terraces, between close-packed steps. In rev-vdW-DF2's tests of this slab with Cl, CO and an adatom, a finer k-mesh than the energies' moved an energy of adsorption by up to 0.02 eV (0.9%), a wider cell (where the site was the same) by 0.010 eV (0.5%), and more held layers by 0.007 eV (0.4%), where the percentages are of those energies' mean size.", "method": "Plane-wave PAW DFT in our DFT code. rev-vdW-DF2 made the structures and vibrations, from starts that learned potentials proposed, and r²SCAN+rVV10, optB88-vdW and RPBE are single points on those structures. optB88-vdW is close kin to rev-vdW-DF2, so their agreement shows little. RPBE has no dispersion, so it binds large fragments too weakly, to the slab and to each other. A star marks what is adsorbed. Energies are electronic, with no zero-point energy unless they say so. PET-MAD ran with D3 dispersion. The slab is Mo99, with its lowest 45 atoms held, in a cell of 1.67 nm² by 25 Å, with a dipole correction. Its k-mesh is 2×2 shifted for structures and 2×2 shifted for energies, which are extrapolated from a Gaussian smearing of 0.2 eV. Each energy had a search for lower electronic states. rev-vdW-DF2's also tested for a magnet, and the other methods have spin only where it found one. In a bond or a structure the slab's atoms are marked (s) and the layer's (l), and z is from the slab's highest atom under the layer alone. Atoms count as bonded within 1.22 times the sum of their covalent radii plus 0.1 Å, and hollows of different stacking aren't told apart. Wavenumbers are with the slab held still, so by the reduced mass the stretch of a bond to one of its atoms is too low, by up to about half where that atom is much the lighter. The layer is held still too, so the stretch of a heavy atom's bond to one of its light atoms can be several times too low. The layer's copies are spectators, and whatever the equation names is added to them. Every structure has that same count, which stay whole on the slab but are arranged anew, and its energy is taken against the layer alone, as its own search arranged it, which needn't be the lowest way. What is added can squeeze the spectators into the rest of a small cell, which can cost more than on a wide face at this coverage. Only a metal atom that is added, bare or in a complex, may bond to spectators, and not if one of its ligands is their like. Any other bond to one counts as another species, and so as another step. Whether such a layer would form, or last at a process's temperature, isn't tested here.", "the_layer_alone_in_rev-vdW-DF2": {"copies_by_their_bonds": {"C to 4 Mo; O to 1 Mo": 5, "C to 3 Mo; O to 2 Mo": 4, "C to 2 Mo; O to 1 Mo": 1, "C to 3 Mo; O to 1 Mo": 1}}, "known_errors": ["Against 9 binding energies of H, O and small molecules on Ru, Rh and Ir, derived from measurements, the mean absolute error was 0.33 eV (29% of the mean size) in rev-vdW-DF2, 0.49 (43%) in r²SCAN+rVV10, 0.33 (29%) in optB88-vdW and 0.29 (25%) in RPBE. In rev-vdW-DF2, all of them were too strong. RPBE's error is mostly that of NH₃ and two alkanes, which it binds too weakly or not at all. In rev-vdW-DF2, 7 differences between them of over 0.2 eV (0.61 on average) were 25% off, and 100% had the right sign. So rev-vdW-DF2 missed our pass mark (0.2 eV and 25%, with differences under 50% off and 85% right in sign). Trends between faces are barely tested. No measured case had a halogen, a precursor or a large ligand, or was on Mo or a compound.", "In all 26 whole reactions that were checked against tabulated enthalpies (of metal halides, carbonyls and RuO₄), all four methods put the way from the gaseous precursor to the film too far uphill, by a mean 1.6 to 1.9 eV a molecule (47% to 57% of the mean size). Their spread doesn't show this error, and how it's shared among the steps is unknown.", "That check is of clean faces. Among spectators only two values were checked, water's binding among O on Ru and CO's barrier to burning among O on Rh (with 0.44 of a layer, against the measured 0.5), and the mean absolute error was 0.18 eV (20% of the mean size) in rev-vdW-DF2, 0.33 (37%) in r²SCAN+rVV10, 0.18 (21%) in optB88-vdW and 0.27 (30%) in RPBE. These are too few for a pass.", "A lower arrangement may exist. A fragment that is no step's reactant has seldom had such a start.", "Of 161 random states and tops on covered faces, a search twice as long from another seed found one lower by over 0.1 eV for 29 (18%), by 1.12 eV at most, and only a higher one for 25. It found one for 1 of the 2 that had none.", "In 14 random cases with no spin in the narrower cells, VASP's r²SCAN+rVV10 gave the saddles' heights over their two ends within 0.008 eV of this program's on average (1.0% of their mean size), and 0.04 eV at worst."], "search": "The learned potential PET-MAD relaxed 56 starts, and then 48 changes to the lowest. The starts brought the free molecule down onto the layer or into a hole in it, or took its poses from the clean face, so a lower form may lie behind a barrier. One more had DFT's state on the clean face, held while the spectators settled. Another learned potential relaxed the lowest again. DFT relaxed 5 of the proposed structures.", "reaction": "Mo(C6H6)2(g) → Mo(C6H6)2*", "its_energy_eV": {"covered": {"rev-vdW-DF2": -3.64, "r²SCAN+rVV10": -3.82, "optB88-vdW": -3.37, "RPBE": 0.2, "range": "4.02 eV, 146% of their mean size (0.45 eV without RPBE)", "signs": "differ, but only by RPBE's"}, "clean": {"rev-vdW-DF2": -5.3, "r²SCAN+rVV10": -5.86, "optB88-vdW": -5.04, "RPBE": -2.62}}, "rise_from_the_clean_face_eV": {"rev-vdW-DF2": 1.66, "r²SCAN+rVV10": 2.04, "optB88-vdW": 1.67, "RPBE": 2.81, "range": "1.15 eV, 56% of their mean size (0.38 eV without RPBE)", "signs": "agree"}, "entrance": "PET-MAD pressed the molecule through the layer onto the slab and lifted it off in several ways, and DFT relaxed only the highest point of the lowest one or two, with the height of its centre held and springs that keep its bonds from stretching far, which can raise it. A point whose layer then moved by over 0.8 Å is passed over, so the easiest way in may be lower. It lay 4.5 Å from the slab, and at -0.89 eV against the free molecule in rev-vdW-DF2. So no clear barrier over the gas was seen, but the potential may hide one further in.", "in_rev-vdW-DF2": {"bonded": "Mo to 6 Mo; C to 2 Mo (×2); C to 1 Mo (×7); C to 3 Mo", "bonded_on_the_clean_face": "Mo to 6 Mo; C to 2 Mo (×4); C to 1 Mo (×5)", "bonds_to_the_slab_Å": {"Mo1–Mo(s)": [2.53, 2.61, 2.73, 2.94, 3.07, 3.18], "C2–Mo(s)": [2.57, 2.65], "C4–Mo(s)": [2.22], "C6–Mo(s)": [2.47], "C8–Mo(s)": [2.3], "C10–Mo(s)": [2.59, 2.6], "C12–Mo(s)": [2.19], "C14–Mo(s)": [2.55], "C20–Mo(s)": [2.39], "C22–Mo(s)": [2.41, 2.5, 2.52], "C24–Mo(s)": [2.17]}, "own_bonds_Å": {"C2–C4": 1.43, "C4–C6": 1.44, "C6–C8": 1.45, "C8–C10": 1.43, "C2–C12": 1.45, "C10–C12": 1.44, "Mo1–C14": 2.4, "Mo1–C16": 2.25, "C14–C16": 1.46, "Mo1–C18": 2.32, "C16–C18": 1.4, "Mo1–C20": 2.52, "C18–C20": 1.44, "C20–C22": 1.5, "C14–C24": 1.52, "C22–C24": 1.49}, "bader_charge_e": -1.14, "bader_charges_e": {"Mo1": 0.49, "C2": -0.21, "C4": -0.17, "C6": -0.21, "C8": -0.16, "C10": -0.16, "C12": -0.2, "C14": -0.26, "C16": -0.16, "C18": -0.13, "C20": -0.23, "C22": -0.34, "C24": -0.22}, "work_function_eV": {"the_layer_alone": 5.54, "with_it": 4.79}, "wavenumbers_cm-1": "114 121 137 147 148 156 181 187 207 226 243 250 267 285 348 385 443 477 484 539 540 559 563 591 617 707 732 770 778 786 813 835 845 864 868 875 877 902 911 947 949 961 977 1007 1010 1041 1083 1087 1102 1112 1133 1168 1205 1271 1283 1304 1328 1354 1357 1361 1385 1410 1447 2763 2944 3031 3052 3055 3062 3065 3081 3099 3109 3112 3146", "to_the_nearest_spectators_Å": ["H9–O(l) 1.92", "H21–O(l) 2.30", "H9–O(l) 2.35"], "structure_Å": "Mo1 0.00 0.00 0.57; C2 0.83 -2.15 2.05; H3 0.36 -1.36 2.63; C4 2.27 -2.09 2.01; H5 2.79 -1.30 2.54; C6 2.96 -3.24 1.50; H7 4.04 -3.30 1.70; C8 2.26 -4.51 1.45; H9 2.85 -5.39 1.73; C10 0.85 -4.58 1.63; H11 0.40 -5.56 1.84; C12 0.10 -3.40 1.98; H13 -0.85 -3.50 2.52; C14 -0.17 2.11 1.69; H15 0.71 2.74 1.85; C16 -0.21 0.96 2.59; H17 0.59 0.79 3.32; C18 -1.33 0.13 2.47; H19 -1.49 -0.75 3.10; C20 -2.31 0.46 1.47; H21 -3.15 -0.23 1.46; C22 -2.62 1.92 1.28; H23 -3.59 2.18 1.79; C24 -1.50 2.84 1.61; H25 -1.68 3.53 2.45; Mo(s) 1.93 0.61 -1.73; Mo(s) -0.42 -0.82 -1.79; Mo(s) -2.40 0.88 -0.88; Mo(s) -0.01 2.20 -0.84; Mo(s) -0.31 -3.08 -0.15; Mo(s) 2.05 -1.66 -0.15; Mo(s) 1.77 -4.67 -0.79; Mo(s) -4.58 2.47 -0.21; Mo(s) -2.08 3.84 -0.22; O(l) 2.79 -7.17 1.02; O(l) -5.23 0.06 2.40; O(l) 5.10 -5.49 1.07"}, "doubts": ["Some of these results are doubtful; see the notes after them."], "notes_on_the_results": {"doubts": ["Mo(C6H6)2* is 0.24 eV higher in rev-vdW-DF2 in the lowest pose found with no bond past the usual limit.", "Mo(C6H6)2* on the clean face has a ring that lies on the slab, and holds its Mo by only one carbon, so it's well on the way to splitting."]}, "run_times": ["a search for a fragment's layers with the learned potential PET-MAD (161 atoms): 7,889 s on 16 vCPUs (Intel Xeon).", "anneals by molecular dynamics, and relaxations with a learned potential, and not DFT (121 atoms): 131 s on one shared H100.", "relaxations with a learned potential, and not DFT, 2 runs (121 to 146 atoms): 1 to 2 s each on one shared H100.", "rev-vdW-DF2 relaxation of a slab in our DFT code, 9 runs (121 to 146 atoms): 196 to 834 s each on 16 vCPUs (AMD EPYC, Intel Xeon).", "rev-vdW-DF2 single point on a slab in our DFT code, with a search for lower electronic states, 6 runs (121 to 146 atoms): 66 to 2,050 s each on 16 vCPUs (AMD EPYC, Intel Xeon).", "a search for a fragment's poses with the learned potential PET-MAD (124 atoms): 1,890 s on 16 vCPUs (AMD EPYC).", "a search for a fragment's poses among spectators with the learned potential PET-MAD (146 atoms): 2,430 s on 16 vCPUs (Intel Xeon).", "a search for spectators' places around a held fragment with the learned potential PET-MAD (146 atoms): 227 s on 16 vCPUs (Intel Xeon).", "r²SCAN+rVV10 single point on a slab in our DFT code, with a search for lower electronic states, 4 runs (121 to 146 atoms): 270 to 6,721 s each on 16 vCPUs (AMD EPYC, Intel Xeon).", "optB88-vdW single point on a slab in our DFT code, with a search for lower electronic states, 4 runs (121 to 146 atoms): 76 to 1,407 s each on 16 vCPUs (AMD EPYC, Intel Xeon).", "RPBE single point on a slab in our DFT code, with a search for lower electronic states, 4 runs (121 to 146 atoms): 57 to 771 s each on 16 vCPUs (AMD EPYC, Intel Xeon).", "rev-vdW-DF2 force constants of an adsorbate by finite differences in our DFT code, 5 runs (146 atoms): 1,066 to 2,026 s each on 16 vCPUs (AMD EPYC, Intel Xeon).", "rev-vdW-DF2 relaxation with a molecule's height held in our DFT code, with the learned potential PET-MAD choosing the steps, 2 runs (146 atoms): 866 to 1,306 s each on 16 vCPUs (AMD EPYC, Intel Xeon)."]}